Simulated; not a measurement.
{"formula": "K3Tl4InI8", "space_group": "R-3m", "property": "electric field gradients and quadrupole couplings", "method": {"name": "r²SCAN+rVV10", "program": "dft", "known_error": "In our tests on 74 crystals, 83 quadrupole couplings of various elements lay typically 10% from the measured ones, and within 25% four times in five, though small ones can be far off."}, "notes": ["The gradients are for atoms at rest. Vzz is the tensor's principal value of largest size. A coupling is the size of eQVzz/h, for the isotope's tabulated quadrupole moment Q (Stone, IAEA, INDC(NDS)-0833, 2021). A site's number counts its element's sites in the structure's order.", "Spin–orbit coupling is left out, which can move the gradients at and beside Tl, In and I. In our tests it moved some heavy elements' by next to nothing, and Bi's in Bi₂Se₃ by over half.", "We haven't compared a gradient at Tl1 and Tl2 with measurement, so the known error doesn't cover it.", "The remaining notes are on the crystal's structure and ground state.", "Without spin–orbit coupling, the gap in r²SCAN+rVV10 of a halide of Tl or Pb is typically about 10% too narrow.", "With spin–orbit coupling a gap in r²SCAN+rVV10 is usually too narrow, so it needn't be nearer the real one than the gap without."], "caution": "Some of these results are doubtful; see the notes after them.", "values": {"sites": {"K": {"Vzz_1e21_V_per_m2": 0.034, "asymmetry": 0.59, "isotope": "39K", "quadrupole_coupling_size_MHz": 0.049, "highest_NQR_line_MHz": 0.026}, "Tl1": {"Vzz_1e21_V_per_m2": -0.097, "asymmetry": 0.0}, "Tl2": {"Vzz_1e21_V_per_m2": -0.3, "asymmetry": 0.96}, "In": {"Vzz_1e21_V_per_m2": -0.067, "asymmetry": 0.0, "isotope": "115In", "quadrupole_coupling_size_MHz": 1.25, "highest_NQR_line_MHz": 0.208}, "I1": {"Vzz_1e21_V_per_m2": 0.79, "asymmetry": 0.0, "Vzz_axis": "along c", "isotope": "127I", "quadrupole_coupling_size_MHz": 13.1, "highest_NQR_line_MHz": 3.94}, "I2": {"Vzz_1e21_V_per_m2": 5.45, "asymmetry": 0.15, "Vzz_axis": "along its bonds to In and Tl", "isotope": "127I", "quadrupole_coupling_size_MHz": 90.7, "highest_NQR_line_MHz": 27.1}}}, "structure": {"cell": {"a": 9.845, "c": 24.242}, "sites": [["K", "9d", 0.5, 0, 0.5], ["Tl", "3a", 0, 0, 0], ["Tl", "9e", 0.5, 0, 0], ["In", "3b", 0, 0, 0.5], ["I", "6c", 0, 0, 0.2496], ["I", "18h", 0.1664, 0.8336, 0.5826]], "relaxed_in": "r²SCAN+rVV10", "starting_structure": "a calculated one from the Alexandria database"}, "ground_state": {"method": "r²SCAN+rVV10", "program": "dft", "energy_above_hull_meV_per_atom": 22, "magnetic_order": "none"}, "notes_on_the_results": {"notes": ["By Löwdin's projections, I1's p orbital along the axis of Vzz holds 1.83 electrons, and the two across it 1.83 each on average; I2's p orbital along the axis of Vzz holds 1.75 electrons, and the two across it 1.83 each on average. These counts move charge from anions to cations, so they compare only between sites with like neighbours, and to about 0.03 electron. In our tests an imbalance of under 0.2 electron followed the gradient poorly.", "Where the asymmetry is near 1, Vzz's sign and axis say little."]}, "run_times": {"this_property": ["r²SCAN+rVV10 single point with electric field gradients (16 atoms, 4×4×4 k-mesh): 46 s on 4 vCPUs (Intel Xeon).", "r²SCAN+rVV10 single point (16 atoms, 4×4×4 k-mesh): 2.0 min on 4 vCPUs (Intel Xeon).", "Together these used 11 vCPU-minutes."]}}